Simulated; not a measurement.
{"formula": "Pd2PtSn4", "space_group": "C2/m", "property": "Bader charges", "method": {"name": "r²SCAN, with Bader's analysis of the density", "program": "our DFT code", "known_error": "In our tests on over 100 crystals, our DFT code's and VASP's mean charges of an element differed by 0.01 e in the median, and by about 0.3 e at most, in perchlorates, where our DFT code's match a calculation with all the electrons."}, "notes": ["Sites are numbered by element in the order of the structure's list, and are given only where an element's atoms differ by 0.05 e or more.", "A Bader charge is not an oxidation state: in a salt it's usually smaller, and in an alloy it also counts how the atoms share the space.", "Our own script averages the atoms' charges, and gives any maximum of the density on a bond between two like atoms of a non-metal or metalloid to those atoms.", "Electrons between the atoms, as in an electride, count as an atom's unless the density has a maximum there.", "The values leave out spin–orbit coupling."], "caution": "The crystal's structure or ground state is in some doubt; see the notes after the results.", "structure": {"cell": {"a": 13.185, "b": 3.81, "c": 6.673, "beta": 117.29}, "sites": [["Pd", "4i", 0.2531, 0, 0.2954], ["Pt", "2a", 0, 0, 0], ["Sn", "4i", 0.0979, 0, 0.4569], ["Sn", "4i", 0.3639, 0, 0.038]], "relaxed_in": "r²SCAN", "starting_structure": "a calculated one from the Alexandria database"}, "values": {"mean_charges_e": {"Pd": -0.64, "Pt": -1.06, "Sn": 0.59}, "charges_of_unlike_sites_e": {"Sn1": 0.49, "Sn2": 0.69}, "mean_basin_volumes_Å3": {"Pd": 20.3, "Pt": 22.9, "Sn": 21.4}}, "ground_state": {"method": "r²SCAN", "program": "our DFT code", "energy_above_hull_meV_per_atom": 52, "magnetic_order": "none"}, "notes_on_the_results": {"notes": ["The remaining notes are on the crystal's structure and ground state.", "Another structure of this formula, one from Alexandria in space group R-3m, lies 28 meV per atom below the crystal."]}, "run_times": {"this_property": ["Our DFT code, r²SCAN single point with Bader charges (7 atoms, 648 k-points): 11 s on 16 vCPUs (AMD EPYC)."]}}